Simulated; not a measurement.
{"formula": "Cu3AsO4", "space_group": "P-43m", "property": "electronic permittivity and Born charges", "method": {"name": "HSE06 perturbation theory, with the ions held, on the structure from r²SCAN", "program": "dft", "known_error": "In our tests of HSE06 on 19 crystals without moments, the electronic permittivity was typically 2% from the measured one, and at worst 35% too low."}, "notes": ["HSE06, or a U, can also open a gap in a crystal that is really a metal, and an insulator's response then doesn't apply to it.", "The indices and the reflectance, at normal incidence, hold well below the gap and above the vibrations, and the polarisability is by Clausius and Mossotti's relation.", "Tensors have x along a and y in the plane of a and b, and a Born tensor is that of the atom at its site's listed position, with a row for each direction of the field.", "The structure's stability wasn't tested in HSE06.", "The remaining notes are on the crystal's structure and ground state.", "r²SCAN binds monovalent Cu in oxides too weakly against divalent Cu and the metal, by about 0.1 eV for each Cu atom in our test against measurement. So it makes Cu₂O unstable against CuO and Cu, though the real one is stable.", "r²SCAN puts Cu's and Ag's filled d levels too high, so such a compound's gap is typically 0.8 to 1.5 eV too narrow, and can close."], "caution": "Some of these results are doubtful; see the notes after them.", "structure": {"cell": {"a": 4.577}, "sites": [["Cu", "3c", 0, 0.5, 0.5], ["As", "1a", 0, 0, 0], ["O", "4e", 0.2167, 0.2167, 0.2167]], "relaxed_in": "r²SCAN", "starting_structure": "a calculated one from the Open Quantum Materials Database"}, "values": {"electronic_permittivity": 4.8, "refractive_index": 2.19, "principal_refractive_indices": [2.191, 2.191, 2.191], "birefringence": 0.0, "reflectance_below_the_gap": 0.139, "electronic_polarisability_Å3_per_formula_unit": 12.8, "electronic_permittivity_tensor": [[4.8, 0, 0], [0, 4.8, 0], [0, 0, 4.8]], "born_charges_e": [{"site": "Cu", "mean": 1.17, "tensor": [[0.71, 0, 0], [0, 1.41, 0], [0, 0, 1.41]]}, {"site": "As", "mean": 3.34}, {"site": "O", "mean": -1.72, "tensor": [[-1.72, -0.29, -0.29], [-0.29, -1.72, -0.29], [-0.29, -0.29, -1.72]]}]}, "ground_state": {"method": "r²SCAN", "program": "dft", "energy_above_hull_meV_per_atom": 161, "magnetic_order": "none"}, "notes_on_the_results": {"notes": ["The crystal has no gap in r²SCAN, and a separate run found one of 0.37 eV in HSE06.", "Where the gap without exact exchange is narrow or closed, as it is here, HSE06's electronic permittivity can be far off."]}, "run_times": {"this_property": ["HSE06 single point (8 atoms, 5×5×5 k-mesh): 14 s on 16 vCPUs (AMD EPYC).", "HSE06 DFPT permittivity and Born charges with their ground state (8 atoms, 5×5×5 k-mesh, 8×8×8 k-mesh for the field's response in a reduced basis, 3×3×3 k-mesh for the exact exchange in that response): 4.3 min on 16 vCPUs (AMD EPYC).", "Together these used 72 vCPU-minutes."]}}